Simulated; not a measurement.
{"formula": "Ca3Pd2Ge3", "space_group": "Cmcm", "property": "plasma frequency and Fermi velocity", "method": {"name": "r²SCAN", "program": "The DFT code and BoltzTraP2 26.3.1", "known_error": "In our tests on 28 metals, its plasma frequencies missed the measured ones by 13% in the median and were mostly too high, most of all in the magnets Fe and FeSn, at 1.7 and 2.6 times the measured."}, "notes": ["BoltzTraP2 interpolated the bands from 303 irreducible k-points. The sums over the Fermi surface are at 300 K, without spin–orbit coupling. The plasma frequency is Drude's, unscreened. All electrons are taken to have one mean free path λ, which isn't calculated. Correlations that make electrons heavier are left out."], "values": {"plasma_frequency_eV": 3.35, "rms_fermi_velocity_1e5_m_per_s": 3.82, "resistivity_times_mean_free_path_1e-16_ohm_m2": 19.0, "lowest_plasma_frequency_eV": 2.51, "highest_plasma_frequency_eV": 4.43, "resistivity_times_mean_free_path_along_best_axis_1e-16_ohm_m2": 11.5, "resistivity_times_mean_free_path_along_worst_axis_1e-16_ohm_m2": 28.1}, "structure": {"cell": {"a": 4.391, "b": 10.611, "c": 14.514}, "sites": [["Ca", "4c", 0, 0.1317, 0.25], ["Ca", "8f", 0, 0.4127, 0.1125], ["Pd", "8f", 0, 0.2947, 0.5938], ["Ge", "4c", 0, 0.8311, 0.25], ["Ge", "8f", 0, 0.1156, 0.0361]], "relaxed_in": "r²SCAN", "starting_structure": "a calculated one from the Alexandria database"}, "ground_state": {"method": "r²SCAN", "program": "dft", "energy_above_hull_meV_per_atom": 32, "magnetic_order": "none"}, "notes_on_the_results": {"notes": ["The plasma frequency is 4.43 eV along a, 2.79 along b and 2.51 along c, with a root mean square of 3.35. On their own k-mesh, these sums have 0.62 states per eV and atom at the Fermi level.", "The resistivity times λ is 11.5 × 10⁻¹⁶ Ω m² along a, 28.1 along c and 28.1 along b, with a harmonic mean of 19.0."]}, "run_times": {"this_property": ["r²SCAN single point with band energies, 5 runs (16 atoms, 180 k-points): from 20 s (bands at 60 k-points) to 78 s (bands at 320 k-points) on 16 vCPUs (Intel Xeon), summing to 4.6 min.", "BoltzTraP2, band interpolation and Boltzmann transport, 3 runs (16 atoms, 9 bands): from 2 s (147 irreducible k-points) to 3 s (303 irreducible k-points) on 4 vCPUs (AMD EPYC), summing to 8 s.", "Together these used 74 vCPU-minutes."]}}